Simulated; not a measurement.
{"title": "The residual resistivity of CoSi (B20) with vacancies on sites of Co, 12.0 for each 100 of all its sites, which is 24% of its Co sites: a null result", "composition, at.%": {"Co": 43.2, "Si": 56.8}, "the perfect crystal": "CoSi (B20), P2_13 (198)", "series": ["The residual resistivity of CoSi (B20) with vacancies on sites of Co", "The residual resistivity of CoSi (B20) with defects, about 12 for each 100 of all the crystal's sites", "The residual resistivity of silicides with vacancies on sites of the other element, about 12 for each 100 of all the crystal's sites"], "method": "The Kubo–Greenwood formula, summed by our own script on the levels and velocities of plane-wave PAW DFT in VASP 6.6.1, in r²SCAN, PBEsol and LDA, all on structures that PBEsol relaxed at 400 eV on 2×2×2 k-points. Each method has one self-consistent run on each cell, on 8 other inequivalent k-points, at 400 eV, with a Gaussian smearing of 0.1 eV and the PBE PAW datasets Si and Co. These cells have no spin, since PBEsol, begun with parallel moments, had kept none over 0.15 μB by the end of its relaxation, though its iterations can lose weak ones. A periodic cell conducts perfectly by itself, so each one's conductivity, as a mean over directions, was summed with an added scattering rate η of 0.1 to 0.5 eV (a Lorentzian's half width), and fitted to 1/(ρ + aη) + cη. The result is the cells' mean ρ, and the extrapolation is our own. The atoms are at rest, so it leaves out phonons, as well as grain boundaries, surfaces, spin–orbit coupling and localisation beyond the cell.", "structures found by": "Three supercells of different shapes each had 96 Co and 96 Si sites. In each, 23 random Co atoms were taken out. Each cell was shaken and relaxed on the learned potential PET-MAD, and PBEsol then relaxed its atoms and its cell. The disorder is frozen in, and wasn't annealed. We didn't calculate whether the crystal would hold so much, or would hold it in this form, so a real film may instead have other defects, clusters or a second phase.", "our tests": "We compared about 680 of our results with about 3 defects for each 100 sites, in PBEsol, with the dilute limit by another method and program, which they needn't match exactly. In hosts with ample carriers, about 530 defects with no spin gave a median of 0.99 times that limit, with four fifths between 0.78 and 1.22 times, and all between 0.3 and 2.5. Another 70 weak scatterers, whose limit is under 5 µΩ·cm, gave 0.8 to 2.3 times, and 34 that were run with spin 0.2 to 1.9. In semimetals and other hosts with few carriers, 46 gave 0.1 to 3.3 times. That leaves out the cases that we call unresolved and ten whose guests lay in another place, and no larger amount was compared. The functionals share these errors, so their spread is no bound on them.", "lab check": "This method narrowly passed its lab check on crystals. r²SCAN (or PBEsol, for three with moments) was off by a factor of 1.32 on average, where our limit for passing is 1.35, against the measured residual resistivities of 21 crystals with 2 to 26% of vacancies or solutes. It gave 0.6 to 1.3 times the measured value, but 3.5 times for one nitride whose perfect crystal is unstable. It put in the right order all ten pairs that differ only in amount, and whose measured values differ by over 20%. None had interstitials or exchanged atoms, and none was of NiAl, TiN, Ru, Mo, Rh or Ir.", "results": {"r²SCAN": {"the residual resistivity, in µΩ·cm": null, "what the fit gave, which isn't to be taken as the resistivity, µΩ·cm": 286, "the same for the perfect crystal, which should give zero, µΩ·cm": 372.5, "states at the Fermi level, per eV and atom": 0.34, "the perfect crystal's states there": 0.15}, "PBEsol": {"the residual resistivity, in µΩ·cm": null, "what the fit gave, which isn't to be taken as the resistivity, µΩ·cm": 269, "the same for the perfect crystal, which should give zero, µΩ·cm": 312.2, "states at the Fermi level, per eV and atom": 0.35, "the perfect crystal's states there": 0.16}, "LDA": {"the residual resistivity, in µΩ·cm": null, "what the fit gave, which isn't to be taken as the resistivity, µΩ·cm": 265, "the same for the perfect crystal, which should give zero, µΩ·cm": 290.7, "states at the Fermi level, per eV and atom": 0.35, "the perfect crystal's states there": 0.17}}, "each element's rough share of the states at the Fermi level within the atoms' spheres, in r²SCAN, %": {"Co": 89, "Si": 11}, "the relaxed cells, in PBEsol": {"density, g/cm³": 5.95, "the perfect crystal's density, g/cm³": 6.85, "swelling over the perfect crystal with as many sites, % by volume (unsure by 0.5 points or more)": -3.5, "the largest principal strain of any cell against the perfect crystal, at equal volumes, % (unsure by up to 2 points)": 0.2, "rms move of the atoms from their sites, Å": 0.08, "shortest and typical distance from an atom of the first element to the nearest of the second, Å": {"Co–Co": [2.59, 2.65], "Co–Si": [2.2, 2.26], "Si–Si": [2.39, 2.57]}}, "the first cell": {"vectors, Å": [[0.01, -8.66, -8.669], [0.0, -8.669, 8.678], [-13.002, 0.007, 0.008]], "atoms, Å": [["Si", -4.94, -9.26, 3.7], ["Si", -5.79, -12.28, 1.55], ["Si", -8.05, -11.44, 2.87], ["Si", -7.24, -10.18, 0.74], ["Si", -5.11, -4.91, -0.78], ["Si", -5.82, -7.97, -2.86], ["Si", -8.05, -7.1, -1.61], ["Si", -7.24, -5.83, -3.55], ["Si", -5.04, -5.1, 3.7], ["Si", -5.82, -7.97, 1.47], ["Si", -7.93, -7.15, 2.89], ["Si", -7.19, -5.8, 0.67], ["Si", -4.99, -13.69, -0.65], ["Si", -5.79, -7.99, 5.78], ["Si", -8.03, -7.17, 7.12], ["Si", -7.12, -5.92, 5.01], ["Si", -5.03, -0.73, -0.68], ["Si", -5.88, -3.7, -2.86], ["Si", -7.83, -2.89, -1.47], ["Si", -7.08, -10.23, 4.93], ["Si", -5.0, -9.33, -5.02], ["Si", -5.87, -3.61, 1.43], ["Si", -7.99, -11.49, -5.8], ["Si", -7.14, -1.5, 0.59], ["Si", -5.02, -9.33, -0.65], ["Si", -5.83, -12.31, -2.83], ["Si", -8.0, -11.51, -1.48], ["Si", -7.2, -10.09, -3.68], ["Si", -4.98, -13.7, 3.6], ["Si", -5.77, -7.89, -7.14], ["Si", -8.04, -7.2, -5.7], ["Si", -7.2, -14.54, 0.74], ["Si", -0.72, -9.4, 3.61], ["Si", -1.46, -12.21, 1.55], ["Si", -3.65, -11.45, 2.92], ["Si", -2.77, -10.07, 0.77], ["Si", -0.73, -4.99, -0.69], ["Si", -1.49, -7.99, -2.88], ["Si", -3.65, -7.14, -1.49], ["Si", -2.79, -5.78, -3.6], ["Si", -0.64, -5.1, 3.61], ["Si", -1.49, -8.06, 1.56], ["Si", -3.66, -7.33, 2.88], ["Si", -2.81, -5.78, 0.69], ["Si", -0.67, -13.68, -0.63], ["Si", -1.56, -8.08, 5.89], ["Si", -3.62, -7.26, 7.18], ["Si", -2.86, -5.86, 5.02], ["Si", -0.71, -9.33, 8.0], ["Si", -1.53, -3.73, -2.75], ["Si", -3.63, -2.87, -1.52], ["Si", -2.82, -10.11, 5.06], ["Si", -0.69, -9.37, -5.15], ["Si", -1.47, -3.61, 1.52], ["Si", -3.66, -2.87, 2.82], ["Si", -2.8, -1.44, 0.76], ["Si", -0.65, -9.33, -0.69], ["Si", -1.48, -12.35, -2.85], ["Si", -3.64, -11.49, -1.46], ["Si", -2.83, -10.13, -3.67], ["Si", -0.6, -13.72, 3.61], ["Si", -1.49, -8.05, -7.12], ["Si", -3.67, -7.08, -5.89], ["Si", -2.86, -14.5, 0.75], ["Si", -9.36, -9.37, 3.55], ["Si", -10.1, -12.26, 1.56], ["Si", -12.34, -11.42, 2.83], ["Si", -11.52, -10.11, 0.8], ["Si", -9.46, -4.97, -0.7], ["Si", -10.12, -7.88, -3.01], ["Si", -12.29, -7.12, -1.48], ["Si", -11.43, -5.88, -3.74], ["Si", -9.36, -5.04, 3.68], ["Si", -10.19, -8.07, 1.55], ["Si", -12.35, -7.15, 2.79], ["Si", -11.6, -5.84, 0.72], ["Si", -9.3, -13.71, -0.7], ["Si", -10.11, -7.99, 5.84], ["Si", -12.3, -15.82, -1.47], ["Si", -11.52, -5.85, 5.05], ["Si", -9.24, -9.28, 8.07], ["Si", -10.17, -3.71, -2.74], ["Si", -12.27, -2.86, -1.48], ["Si", -11.5, -10.14, 5.06], ["Si", -9.26, -9.25, -4.99], ["Si", -10.17, -3.65, 1.51], ["Si", -12.37, -11.42, -5.87], ["Si", -11.55, -1.47, 0.81], ["Si", -9.35, -9.31, -0.7], ["Si", -10.14, -12.31, -2.84], ["Si", -12.31, -11.47, -1.46], ["Si", -11.53, -10.1, -3.7], ["Si", -9.37, -5.09, -4.93], ["Si", -10.13, -8.05, -7.19], ["Si", -12.33, -7.1, -5.89], ["Si", -11.51, -14.49, 0.73], ["Co", -8.04, -12.35, 0.68], ["Co", -7.09, -9.28, 2.8], ["Co", -4.92, -10.19, 1.6], ["Co", -4.94, -5.88, -2.81], ["Co", -5.91, -7.06, -0.66], ["Co", -8.06, -8.05, 0.61], ["Co", -7.11, -4.98, 2.83], ["Co", -4.95, -5.89, 1.58], ["Co", -8.02, -8.06, 4.95], ["Co", -7.13, -13.65, -1.53], ["Co", -4.94, -5.93, 5.89], ["Co", -5.9, -15.76, -0.57], ["Co", -8.05, -3.72, -3.68], ["Co", -7.11, -9.31, 7.12], ["Co", -4.91, -10.18, 5.85], ["Co", -8.04, -3.72, 0.61], ["Co", -7.1, -9.27, -5.9], ["Co", -4.95, -1.53, 1.53], ["Co", -5.87, -11.46, -4.96], ["Co", -8.05, -12.44, -3.69], ["Co", -7.14, -9.24, -1.56], ["Co", -4.95, -10.18, -2.79], ["Co", -5.87, -11.45, -0.6], ["Co", -7.09, -13.56, 2.78], ["Co", -5.9, -7.1, -4.96], ["Co", -3.71, -12.38, 0.67], ["Co", -1.52, -11.47, 3.74], ["Co", -3.69, -8.03, -3.77], ["Co", -0.59, -5.88, -2.78], ["Co", -1.55, -7.08, -0.61], ["Co", -3.68, -8.01, 0.63], ["Co", -2.76, -4.99, 2.8], ["Co", -1.57, -7.2, 3.72], ["Co", -2.79, -13.63, -1.51], ["Co", -0.65, -5.91, 5.88], ["Co", -1.53, -15.79, -0.58], ["Co", -3.73, -3.72, -3.68], ["Co", -0.66, -10.23, 5.93], ["Co", -1.56, -2.76, -0.58], ["Co", -3.76, -3.73, 0.56], ["Co", -1.55, -11.44, -4.99], ["Co", -3.7, -12.36, -3.7], ["Co", -2.79, -9.27, -1.52], ["Co", -0.64, -10.2, -2.81], ["Co", -1.53, -11.43, -0.58], ["Co", -3.69, -16.69, 0.65], ["Co", -2.75, -13.6, 2.8], ["Co", -1.54, -7.12, -5.01], ["Co", -12.38, -12.35, 0.67], ["Co", -10.23, -11.44, 3.74], ["Co", -12.39, -8.03, -3.8], ["Co", -10.18, -7.07, -0.66], ["Co", -12.38, -8.04, 0.65], ["Co", -11.5, -4.96, 2.81], ["Co", -9.32, -5.88, 1.55], ["Co", -10.22, -7.15, 3.73], ["Co", -12.4, -8.08, 4.94], ["Co", -11.42, -13.61, -1.53], ["Co", -10.15, -15.79, -0.63], ["Co", -12.32, -3.74, -3.64], ["Co", -11.44, -9.28, 7.18], ["Co", -9.24, -10.23, 5.91], ["Co", -10.21, -2.77, -0.59], ["Co", -12.4, -3.71, 0.63], ["Co", -9.26, -10.15, -7.12], ["Co", -10.22, -11.41, -4.96], ["Co", -12.37, -12.36, -3.7], ["Co", -11.45, -9.24, -1.56], ["Co", -9.28, -10.16, -2.83], ["Co", -10.2, -11.41, -0.57], ["Co", -12.35, -8.02, -8.01], ["Co", -11.44, -13.61, 2.81], ["Co", -9.27, -14.6, 1.61]]}, "notes_on_the_results": {"doubts": ["This method couldn't resolve the resistivity, so none is given. The perfect crystal should give zero, but on average over the functionals it gives over half as much as these cells, as the fit can take low transitions between a crystal's own bands for scattering."]}, "run_times": ["relaxations with the learned potential PET-MAD, and not DFT, 4 runs (169 to 192 atoms): 21 to 34 s each on 4 vCPUs (AMD EPYC).", "PBEsol test for moments, in VASP, 4 runs (169 to 192 atoms): 676 to 1,492 s each on 32 vCPUs (AMD EPYC).", "PBEsol relaxation, in VASP, 7 runs (169 to 192 atoms): 256 to 3,052 s each on 32 vCPUs (AMD EPYC, Intel Xeon).", "r²SCAN single point with optical matrix elements, in VASP, 6 runs (169 to 192 atoms): 1,553 to 2,428 s each on 32 vCPUs (AMD EPYC, Intel Xeon).", "PBEsol single point with optical matrix elements, in VASP, 6 runs (169 to 192 atoms): 1,265 to 1,956 s each on 32 vCPUs (AMD EPYC, Intel Xeon).", "LDA single point with optical matrix elements, in VASP, 6 runs (169 to 192 atoms): 660 to 1,617 s each on 32 vCPUs (AMD EPYC, Intel Xeon)."]}